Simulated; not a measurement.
{"formula": "V4Cr2Ga", "space_group": "R-3m", "property": "relaxed structure and formation energy", "method": {"name": "r²SCAN", "program": "dft", "known_error": "On magnetic metals in our tests, it missed measured formation enthalpies by 0.08 eV per atom and volumes by 2% on average. Its competing phases and elements may have used any of our builds. Put on one zero, their energies agreed within 0.13 meV per atom in nine of ten, but about one magnetic run in fifty ended in another state."}, "notes": ["A learned potential took the relaxation's first steps, and DFT finished it. No distortion of lower symmetry was looked for, except any that an order of spins or orbitals brings, so the crystal may be unstable against one.", "The hull is built from a list of measured and predicted phases of these elements, in the same method. Most of those were relaxed by a learned potential and then loosely by DFT, which in a few left the potential's cell as it was.", "In our tests the cohesive energies of 22 transition metals missed by 0.4 eV per atom on average, and a compound carries its elements' errors in proportion.", "The states at the Fermi level are averaged over about 0.1 eV.", "A label such as V1 counts that element's sites, in the structure's order.", "The formation energy is relative to bcc V, antiferromagnetic bcc Cr and α-Ga.", "Our list of phases has no other structure of this formula, so none was compared.", "r²SCAN puts the magnetic metals Cr, Fe and Co too low in energy beside many of their compounds, so one that has been made can seem unstable, most of all where that element is among its competing phases. In our tests, the formation energies of CoSb, Co₂P, Zr₂Co, HfCo₂, FeGe, FeSi and Cr₃Si lay about 0.1 to 0.2 eV per atom above measured ones, but those of Pt's alloys with Cr or Fe (CrPt₃, FePt, FePt₃ and Fe₃Pt) lay about as far below.", "r²SCAN can give a metal moments that are too large, or that the real one lacks, and can choose the wrong order."], "values": {"formation_energy_eV_per_atom": -0.034, "energy_above_hull_meV_per_atom": 127, "cohesive_energy_eV_per_atom": 4.11, "band_gap_eV": 0.0, "states_at_fermi_level_per_eV_per_atom": 1.2, "unenhanced_sommerfeld_coefficient_mJ_per_K2_per_mol_of_atoms": 2.84, "density_g_per_cm3": 6.62, "volume_Å3_per_atom": 13.53, "magnetic_order": "antiferromagnetic", "kind_of_order_is_decided_in_this_method": true, "net_moment_μB_per_formula_unit": 0.0, "dimensions_of_bonding": 3, "is_polar": false, "nearest_neighbours_Å": {"V–Cr": 2.52, "V–V": 2.56, "V–Ga": 2.61}, "neighbours": {"V1": "4 Cr (1 at 2.52 and 3 at 3.01 Å), 7 V (1 at 2.56, 3 at 2.59 and 3 at 3.03 Å) and 3 Ga at 2.61 Å", "V2": "5 V (1 at 2.56, 3 at 2.59 and 1 at 2.66 Å), 6 Cr (3 at 2.63 and 3 at 3.01 Å) and 3 Ga at 2.98 Å", "Cr": "10 V (1 at 2.52, 3 at 2.63 and 6 at 3.01 Å), 3 Cr at 2.58 Å and 1 Ga at 2.62 Å", "Ga": "12 V (6 at 2.61 and 6 at 2.98 Å) and 2 Cr at 2.62 Å"}, "lowest_mixture_of_other_formulas": [{"formula": "V3Ga", "space_group": "Fm-3m", "share_of_atoms": 0.429, "formation_energy_eV_per_atom": -0.278, "structure_is_from": "our own calculations"}, {"formula": "V7Ga", "space_group": "F4_132", "share_of_atoms": 0.286, "formation_energy_eV_per_atom": -0.147, "structure_is_from": "our own calculations"}, {"formula": "Cr", "share_of_atoms": 0.286}], "energy_above_that_mixture_meV_per_atom": 127}, "structure": {"cell": {"a": 4.262, "c": 18.062}, "sites": [["V", "6c", 0, 0, 0.2844], ["V", "6c", 0, 0, 0.4262], ["Cr", "6c", 0, 0, 0.1449], ["Ga", "3a", 0, 0, 0]], "relaxed_in": "r²SCAN", "before_relaxation": {"source": "a calculated one from the Alexandria database", "space_group": "R-3m", "cell": {"a": 4.238, "c": 17.597}, "sites": [["V", "6c", 0, 0, 0.2773], ["V", "6c", 0, 0, 0.4278], ["Cr", "6c", 0, 0, 0.1467], ["Ga", "3a", 0, 0, 0]]}}, "run_times": {"relaxation_and_ground_state": ["The learned potential PET-OMat, first guess at the structure, which DFT may not use (7 atoms): 9 s on 4 vCPUs (AMD EPYC).", "r²SCAN single point, 37 runs (7 atoms): from 11 s (675 k-points, light settings) to 81 s (675 k-points, spin-polarised, light settings) on 4 vCPUs (Intel Xeon), summing to 22 min.", "r²SCAN single point, 29 runs (spin-polarised): from 6 s to 49 s (both of those: 14 atoms, 392 k-points, light settings) on 16 vCPUs, summing to 9.2 min.", "r²SCAN relaxation (7 atoms, 500 k-points, 7 steps): 44 s on 4 vCPUs (Intel Xeon).", "r²SCAN relaxation, 7 runs (spin-polarised): from 12 s (7 atoms, 392 k-points, 9 steps) to 1.9 min (14 atoms, 200 k-points, 9 steps) on 16 vCPUs, summing to 4.0 min.", "r²SCAN single point, 5 runs (7 atoms, spin-polarised): from 34 s (108 k-points) to 2.3 min (500 k-points, light settings) on 4 vCPUs (Intel Xeon), summing to 5.7 min.", "r²SCAN single point with band energies (7 atoms, 1,323 k-points, bands at 264 k-points, spin-polarised): 18 s on 16 vCPUs (AMD EPYC).", "Together these used 5.5 vCPU-hours."]}}